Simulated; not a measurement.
{"formula": "Bi2MgTe4", "space_group": "R-3m", "property": "relaxed structure and formation energy", "method": {"name": "r²SCAN+rVV10", "program": "dft", "known_error": "On layered crystals in our tests, it missed measured formation enthalpies by 0.08 eV per atom and volumes by 1.9% on average. Its competing phases and elements may have used one too. Put on one zero, their energies agreed within 0.13 meV per atom in nine of ten, but about one magnetic run in fifty ended in another state."}, "notes": ["A learned potential took the relaxation's first steps, and DFT finished it. No distortion of lower symmetry was looked for, except any that an order of spins or orbitals brings, so the crystal may be unstable against one.", "The values with spin–orbit coupling rest on a further run, with no atom moved. All the others leave it out. In our tests on four compounds of Pb, formation energies lay 0.12 eV per atom below measured enthalpies on average without the coupling, and 0.03 below with it.", "The hull is built from a list of measured and predicted phases of these elements, in the same method. Most of those were relaxed by a learned potential and then loosely by DFT, which in a few left the potential's cell as it was.", "Without spin–orbit coupling, which lowers free atoms of Tl, Pb, Bi and Po, the cohesive energy is too high.", "A label such as Te1 counts that element's sites, in the structure's order.", "Our list of phases has no other structure of this formula, so none was compared.", "Its two gaps alone don't show whether spin–orbit coupling has inverted the bands.", "Without spin–orbit coupling, the gap in r²SCAN+rVV10 of a compound of Pb, Bi or Po can be far wider than the real one, as it is in PbTe and Bi₂Te₃.", "With spin–orbit coupling a gap in r²SCAN+rVV10 is usually too narrow, unless the bands are inverted, so it needn't be nearer the real one than the gap without."], "structure": {"cell": {"a": 4.337, "c": 42.497}, "sites": [["Bi", "6c", 0, 0, 0.2455], ["Mg", "3a", 0, 0, 0], ["Te", "6c", 0, 0, 0.1282], ["Te", "6c", 0, 0, 0.3714]], "relaxed_in": "r²SCAN+rVV10", "before_relaxation": {"source": "a calculated one from the Alexandria database", "space_group": "R-3m", "cell": {"a": 4.389, "c": 43.767}, "sites": [["Bi", "6c", 0, 0, 0.2477], ["Mg", "3a", 0, 0, 0], ["Te", "6c", 0, 0, 0.1251], ["Te", "6c", 0, 0, 0.3704]]}}, "values": {"formation_energy_eV_per_atom": -0.473, "energy_above_hull_meV_per_atom": 12, "cohesive_energy_eV_per_atom": 2.89, "band_gap_eV": 1.02, "gap_is_direct": false, "least_direct_gap_eV": 1.16, "density_g_per_cm3": 6.86, "volume_Å3_per_atom": 32.97, "magnetic_order": "none", "formation_energy_with_spin_orbit_eV_per_atom": -0.413, "band_gap_with_spin_orbit_eV": 0.22, "least_direct_gap_with_spin_orbit_eV": 0.22, "dimensions_of_bonding": 2, "is_polar": false, "nearest_neighbours_Å": {"Mg–Te": 2.98, "Bi–Te": 3.04}, "neighbours": {"Bi": "6 Te (3 at 3.04 and 3 at 3.28 Å) [BiTe₆ octahedron, angles 83 to 93°]", "Mg": "6 Te at 2.98 Å [MgTe₆ octahedron, angles 87 to 93°]", "Te1": "3 Bi at 3.04 Å", "Te2": "3 Mg at 2.98 Å and 3 Bi at 3.28 Å"}, "lowest_mixture_of_other_formulas": [{"formula": "Bi2Te3", "space_group": "R-3m", "share_of_atoms": 0.714, "formation_energy_eV_per_atom": -0.268, "structure_is_from": "the Materials Project"}, {"formula": "MgTe", "space_group": "P6_3mc", "share_of_atoms": 0.286, "formation_energy_eV_per_atom": -1.029, "structure_is_from": "the Materials Project"}], "energy_above_that_mixture_meV_per_atom": 12}, "notes_on_the_results": {"notes": ["Through its 6 Te, Bi shares edges with 6 Bi and 3 Mg, and corners with 3 Mg. Through its 6 Te, Mg shares edges with 6 Bi and 6 Mg, and corners with 6 Bi.", "The strongest bonds, judged by their lengths, form layers, and the shortest contact between those is Te–Te at 4.12 Å.", "The formation energy is relative to rhombohedral Bi, hcp Mg and trigonal Te.", "The relaxed crystal is itself among the listed phases, one from Alexandria.", "No moments survive from a start with parallel spins.", "The band gap is indirect, from Γ to the zone-boundary point k = (0, 0.5, 1). The least direct gap lies at Γ. Here k is in the reciprocal axes of the conventional cell."]}, "run_times": {"relaxation_and_ground_state": ["The learned potential PET-MAD, first guess at the structure, which DFT may not use (7 atoms): 16 s on 4 vCPUs (AMD EPYC).", "r²SCAN+rVV10 single point, 2 runs (7 atoms, 49 k-points): 8 s and 10 s (spin-polarised) on 4 vCPUs (AMD EPYC).", "r²SCAN+rVV10 relaxation (7 atoms, 49 k-points, 6 steps): 12 s on 4 vCPUs (AMD EPYC).", "r²SCAN+rVV10 relaxation (7 atoms, 196 k-points, 4 steps): 7 s on 16 vCPUs (AMD EPYC).", "r²SCAN+rVV10 single point with band energies, 3 runs (7 atoms, 49 k-points): from 10 s (bands at 41 k-points) to 10 s (bands at 12 k-points) on 4 vCPUs (AMD EPYC), summing to 30 s.", "r²SCAN+rVV10+SOC single point with band energies, 2 runs (7 atoms, 49 k-points): 8 s (bands at 9 k-points) and 9 s (with a search for the band edges over many further k-points) on 16 vCPUs (AMD EPYC).", "Together these used 11 vCPU-minutes."]}}